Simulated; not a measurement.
{"formula": "CaMn2As2", "space_group": "I4/mmm", "property": "relaxed structure and formation energy", "method": {"name": "r²SCAN", "program": "dft", "known_error": "On compounds other than oxides and halides in our tests, it missed measured formation enthalpies by 0.06 eV per atom and volumes by 1.6% on average. Its competing phases and elements may have used any of our builds. Put on one zero, their energies agreed within 0.13 meV per atom in nine of ten, but about one magnetic run in fifty ended in another state."}, "notes": ["A learned potential took the relaxation's first steps, and DFT finished it. No distortion of lower symmetry was looked for, except any that an order of spins or orbitals brings, so the crystal may be unstable against one.", "The hull is built from a list of measured and predicted phases of these elements, in the same method. Most of those were relaxed by a learned potential and then loosely by DFT, which in a few left the potential's cell as it was.", "In our tests the cohesive energies of 22 transition metals missed by 0.4 eV per atom on average, and a compound carries its elements' errors in proportion.", "r²SCAN can choose the wrong magnetic order, or give one to a crystal that really has none."], "caution": "Some of these results are doubtful; see the notes after them.", "values": {"formation_energy_eV_per_atom": -0.834, "energy_above_hull_meV_per_atom": 84, "cohesive_energy_eV_per_atom": 3.69, "band_gap_eV": 0.3, "gap_is_direct": false, "least_direct_gap_eV": 0.87, "density_g_per_cm3": 4.87, "volume_Å3_per_atom": 20.45, "magnetic_order": "antiferromagnetic", "kind_of_order_is_decided_in_this_method": true, "net_moment_μB_per_formula_unit": 0.0, "dimensions_of_bonding": 3, "is_polar": false, "nearest_neighbours_Å": {"Mn–As": 2.52, "Ca–As": 3.28}, "neighbours": {"Ca": "8 As at 3.28 Å [CaAs₈ cube]", "Mn": "4 As at 2.52 Å and 4 Mn at 2.83 Å [MnAs₄ tetrahedron, angles 105 to 112°]", "As": "4 Mn at 2.52 Å and 4 Ca at 3.28 Å"}, "shortest_distances_of_other_pairs_Å": {"Ca–Mn": 3.77}, "lowest_mixture_of_other_formulas": [{"formula": "Mn3As2", "space_group": "Ibam", "share_of_atoms": 0.5, "formation_energy_eV_per_atom": -0.43, "structure_is_from": "our own calculations"}, {"formula": "Ca2MnAs2", "space_group": "Ibam", "share_of_atoms": 0.5, "formation_energy_eV_per_atom": -1.173, "structure_is_from": "our own calculations"}], "energy_above_that_mixture_meV_per_atom": -32}, "structure": {"cell": {"a": 4.005, "c": 12.754}, "sites": [["Ca", "2a", 0, 0, 0], ["Mn", "4d", 0, 0.5, 0.25], ["As", "4e", 0, 0, 0.3704]], "relaxed_in": "r²SCAN", "before_relaxation": {"source": "a calculated one from the Alexandria database", "space_group": "I4/mmm", "cell": {"a": 3.833, "c": 12.126}, "sites": [["Ca", "2a", 0, 0, 0], ["Mn", "4d", 0, 0.5, 0.25], ["As", "4e", 0, 0, 0.3701]]}}, "notes_on_the_results": {"notes": ["In a separate calculation of its elastic constants at 0 K, a strain lowered the structure's energy, so it came out mechanically unstable. These values are for it undistorted.", "Through its 8 As, Ca shares faces with 4 Ca, edges with 4 Ca and 8 Mn, and corners with 16 Mn. Through its 4 As, Mn shares edges with 4 Ca and 4 Mn, and corners with 8 Ca and 4 Mn (Mn–As–Mn 105°).", "The formation energy is relative to fcc Ca, antiferromagnetic δ-Mn (lower in r²SCAN than its usual form) and black As (not its usual form).", "The crystal lies 84 meV per atom above another structure of this formula, one from the Materials Project in space group P-3m1. That structure has a formation energy of −0.918 eV per atom and 21.5 Å³ per atom, and is listed with 5 atoms in its primitive cell. On its own mesh of k-points, that structure's gap is 0.4 eV in r²SCAN (a full calculation may find another magnetic order, and a gap that differs by about 1 eV). The Materials Project or the COD lists a sample in that space group.", "The relaxed crystal is itself among the listed phases, one built by analogy with a form of CaFe₂As₂.", "The band gap is indirect, from a point near k = (0.07, 0.07, 0) to the zone-boundary point k = (0.5, 0.5, 0). The least direct gap lies at a point near k = (0, 0, 0.8). Here k is in the reciprocal axes of the conventional cell.", "Calculated moments can open a gap as narrow as this crystal's in one that is really a metal, as r²SCAN's do in TaSe₂, though a real gap may also be wider."]}, "run_times": {"relaxation_and_ground_state": ["The learned potential PET-OMat, first guess at the structure, which DFT may not use (5 atoms): 10 s on 4 vCPUs (AMD EPYC).", "r²SCAN single point, 16 runs (spin-polarised): from 7 s (5 atoms, 400 k-points, light settings) to 19 s (10 atoms, 256 k-points, light settings) on 4 vCPUs (AMD EPYC), summing to 3.4 min.", "r²SCAN single point, 4 runs (spin-polarised, light settings): from 9 s (10 atoms, 288 k-points) to 15 s (20 atoms, 128 k-points) on 16 vCPUs (AMD EPYC), summing to 46 s.", "r²SCAN relaxation, 4 runs (5 atoms, spin-polarised): from 11 s (400 k-points, 2 steps) to 23 s (400 k-points, 8 steps) on 4 vCPUs (AMD EPYC), summing to 61 s.", "r²SCAN relaxation, 2 runs (10 atoms, spin-polarised): 6 s (100 k-points, 2 steps) and 11 s (196 k-points, 6 steps) on 16 vCPUs (AMD EPYC).", "r²SCAN single point with band energies, 3 runs (5 atoms, 400 k-points, spin-polarised): from 11 s (bands at 11 k-points) to 27 s (bands at 128 k-points) on 4 vCPUs (AMD EPYC), summing to 54 s.", "Together these used 39 vCPU-minutes."]}}